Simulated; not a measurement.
{"formula": "Hg(NO3)I", "space_group": "Pnma", "property": "surface energy and band edges", "of": {"face": "(1 0 0)", "termination": "I (out of O2I), with 2 O (out of O2I) at 1.72 Å and Hg at 2.02 Å beneath it as cut"}, "method": {"name": "r²SCAN+rVV10 on a slab", "program": "dft"}, "notes": ["The cut isn't flat, but goes round some atoms.", "The cut breaks 3.0 Hg–I (2.69 Å) bonds per nm², besides 6.1 Hg–O (3.06 Å) contacts, for the two new faces together.", "The slab is bare and stoichiometric. A learned potential (PET-OMat) chose its cut and starting positions, from which r²SCAN+rVV10 relaxed it, with its middle held.", "The values leave out spin–orbit coupling.", "The remaining notes are on the crystal's structure and ground state.", "The gap in r²SCAN+rVV10 is typically 20 to 30% too narrow, by our tests."], "caution": "Some of these results are doubtful; see the notes after them.", "values": {"surface_energy_J_per_m2": null, "ionisation_energy_eV": null, "electron_affinity_eV": null}, "structure": {"cell": {"a": 7.268, "b": 5.248, "c": 12.547}, "sites": [["Hg", "4c", 0.0949, 0.25, 0.2351], ["N", "4c", 0.071, 0.25, 0.845], ["I", "4c", 0.3727, 0.25, 0.0932], ["O", "4c", 0.4376, 0.25, 0.72], ["O", "8d", 0.1354, 0.0423, 0.8765]], "relaxed_in": "r²SCAN+rVV10", "starting_structure": "a calculated one from the Materials Project", "slab": {"atoms": 72, "thickness_A": 21.8, "surface_cell": {"a": 5.25, "b": 12.55, "gamma": 90.0}}}, "ground_state": {"method": "r²SCAN+rVV10", "program": "dft", "energy_above_hull_meV_per_atom": 0, "magnetic_order": "none"}, "notes_on_the_results": {"notes": ["More than 3.5 Å below the face, neighbouring atoms move 0.7 Å against each other as the slab relaxes, so it may no longer be a piece of this crystal. So its figures are unreliable, and none is given as a value."], "on_the_method": {"known_error": "None applies, since it gives no value."}}, "run_times": {"this_property": ["The learned potential PET-OMat, first guess at the structure, which DFT may not use (24 atoms): 10 s on 4 vCPUs (AMD EPYC).", "The learned potential PET-OMat, screening and relaxations of candidate slabs, 3 runs (at most 128 atoms): from 5.4 min (1 face) to 21 min (14 faces) on 16 vCPUs (AMD EPYC), summing to 32 min.", "r²SCAN+rVV10 relaxation in a fixed cell, 7 runs (cell with vacuum): from 21 s (24 atoms, 12 k-points, 5 steps) to 4.2 min (144 atoms, 3 k-points, 9 steps) on 16 vCPUs (Intel Xeon), summing to 15 min.", "r²SCAN+rVV10 single point, 5 runs (24 atoms): from 15 s (6 k-points, cell with vacuum) to 25 s (12 k-points, cell with vacuum) on 4 vCPUs (Intel Xeon), summing to 98 s.", "r²SCAN+rVV10 single point, 7 runs (cell with vacuum): from 22 s (48 atoms, 12 k-points) to 82 s (144 atoms, 3 k-points) on 16 vCPUs (Intel Xeon), summing to 5.6 min.", "r²SCAN+rVV10 single point with band energies, 3 runs (cell with vacuum): from 63 s (48 atoms, 12 k-points, bands at 22 k-points) to 3.8 min (144 atoms, 3 k-points, bands at 11 k-points) on 16 vCPUs (Intel Xeon), summing to 7.2 min.", "r²SCAN+rVV10 single point with band energies, 2 runs (24 atoms, bands at 1 k-point): 16 s (18 k-points) and 21 s (30 k-points) on 4 vCPUs (Intel Xeon).", "HSE06 single point with band energies (24 atoms, 30 k-points, bands at 3 k-points): 32 s on 32 vCPUs (AMD EPYC).", "HSE06 single point, 2 runs (cell with vacuum): 24 s (24 atoms, 6 k-points) and 2.0 min (96 atoms, 2 k-points) on 16 vCPUs.", "Together these used 17 vCPU-hours.", "These runs were for 4 cuts of its faces together."]}}